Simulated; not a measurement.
{"formula": "CoRhIr2", "space_group": "C2/m", "property": "band gap", "method": {"name": "HSE06, without phonons or spin–orbit coupling", "program": "dft", "known_error": "In our tests HSE06 closed several narrow gaps, of up to 0.3 eV, and an optical one of 0.75 eV. A zero can also be false where the real crystal has a lower symmetry."}, "notes": ["The remaining notes are on the crystal's structure and ground state.", "r²SCAN puts the magnetic metals Cr, Fe and Co too low in energy beside many of their compounds, so one that has been made can seem unstable, most of all where that element is among its competing phases.", "r²SCAN can give a metal moments that are too large, or that the real one lacks, and can choose the wrong order."], "values": {"band_gap_eV": 0.0}, "structure": {"cell": {"a": 8.809, "b": 2.68, "c": 4.625, "beta": 100.4}, "sites": [["Co", "2a", 0, 0, 0], ["Rh", "2d", 0, 0.5, 0.5], ["Ir", "4i", 0.2523, 0, 0.7547]], "relaxed_in": "r²SCAN", "starting_structure": "a calculated one from the Alexandria database"}, "ground_state": {"method": "r²SCAN", "program": "dft", "energy_above_hull_meV_per_atom": 24, "band_gap_eV": 0.0, "band_gap_with_spin_orbit_eV": 0.0, "magnetic_order": "antiferromagnetic"}, "notes_on_the_results": {"notes": ["HSE06's result is from a start with a U on the d or f orbitals (but none in the result), which ends 7 meV per atom below the usual start, with no atom moved."]}, "run_times": {"this_property": ["HSE06 single point with band energies, 2 runs (8 atoms, 144 k-points, bands at 10 k-points, spin-polarised): 34 to 37 s each on 16 vCPUs (AMD EPYC).", "HSE06 single point (8 atoms, 144 k-points, spin-polarised): 27 s on 16 vCPUs (AMD EPYC).", "Together these used 26 vCPU-minutes."]}}